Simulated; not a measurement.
{"formula": "Mg3ZrPt4", "space_group": "P4/mmm", "property": "plasma frequency and Fermi velocity", "method": {"name": "r²SCAN", "program": "The DFT code and BoltzTraP2 26.3.1", "known_error": "In our tests on 28 metals, its plasma frequencies missed the measured ones by 13% in the median and were mostly too high, most of all in the magnets Fe and FeSn, at 1.7 and 2.6 times the measured."}, "notes": ["BoltzTraP2 interpolated the bands from 3828 irreducible k-points. The sums over the Fermi surface are at 300 K, without spin–orbit coupling. The plasma frequency is Drude's, unscreened. All electrons are taken to have one mean free path λ, which isn't calculated. Correlations that make electrons heavier are left out.", "These are the figures of the magnetic order that is given, and can change much with that order."], "caution": "The crystal's structure or ground state is in some doubt; see the notes after the results.", "structure": {"cell": {"a": 3.045, "c": 13.92}, "sites": [["Mg", "1a", 0, 0, 0], ["Mg", "2g", 0, 0, 0.2386], ["Zr", "1b", 0, 0, 0.5], ["Pt", "2h", 0.5, 0.5, 0.1196], ["Pt", "2h", 0.5, 0.5, 0.3629]], "relaxed_in": "r²SCAN", "starting_structure": "a guess, made by putting other elements into a known structure and scaling its cell"}, "values": {"plasma_frequency_eV": 4.94, "rms_fermi_velocity_1e5_m_per_s": 6.98, "resistivity_times_mean_free_path_1e-16_ohm_m2": 15.3, "lowest_plasma_frequency_eV": 4.64, "highest_plasma_frequency_eV": 5.5, "resistivity_times_mean_free_path_along_best_axis_1e-16_ohm_m2": 14.5, "resistivity_times_mean_free_path_along_worst_axis_1e-16_ohm_m2": 15.7}, "ground_state": {"method": "r²SCAN", "program": "dft", "energy_above_hull_meV_per_atom": 48, "magnetic_order": "antiferromagnetic", "kind_of_order_is_decided_in_this_method": false}, "notes_on_the_results": {"notes": ["The plasma frequency is 4.64 eV in the ab plane and 5.50 along c, with a root mean square of 4.94. On their own k-mesh, these sums have 0.31 states per eV and atom at the Fermi level.", "The resistivity times λ is 15.7 × 10⁻¹⁶ Ω m² in the ab plane and 14.5 along c, with a harmonic mean of 15.3.", "The remaining notes are on the crystal's structure and ground state.", "Another structure of this formula, one from Alexandria in space group Pmma, lies 41 meV per atom below the crystal.", "The magnetic order is undecided, since the lowest states are too close to rank with confidence. DFT often gives a metal weak moments that the real one lacks, so this one's may not be real."]}, "run_times": {"this_property": ["r²SCAN single point with band energies, 26 runs (16 atoms, 338 k-points, spin-polarised): from 31 s (bands at 49 k-points) to 4.5 min (bands at 348 k-points) on 16 vCPUs, summing to 28 min.", "BoltzTraP2, band interpolation and Boltzmann transport, 5 runs (16 atoms): from 12 s (34 bands, 49 irreducible k-points) to 48 s (36 bands, 1,452 irreducible k-points) on 4 vCPUs (AMD EPYC), summing to 2.0 min.", "BoltzTraP2, band interpolation and Boltzmann transport (16 atoms, 36 bands, 3,828 irreducible k-points): 1.9 min on 32 vCPUs (AMD EPYC).", "Together these used 8.7 vCPU-hours."]}}